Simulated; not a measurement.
{"formula": "Na3LuSi2O7", "space_group": "P6_3/m", "property": "refractive index and optical absorption", "method": {"name": "r²SCAN by independent particles, moved to HSE06's gap, without excitons, local fields, phonons or spin–orbit coupling", "program": "dft", "known_error": "In our tests on 54 crystals with direct gaps over 1.2 eV, it missed the refractive index measured below the gap by 3% on average, while Abbe numbers were about a quarter too high, and absorption near the edge was often only half the measured."}, "notes": ["r²SCAN puts lutetium's filled 4f level too high, so it may form the valence top here or mix into it, where a real crystal's doesn't.", "The remaining notes are on the crystal's structure and ground state.", "The gap in r²SCAN is typically 20 to 30% too narrow, by our tests."], "caution": "Some of these results are doubtful; see the notes after them.", "structure": {"cell": {"a": 9.35, "c": 13.639}, "sites": [["Na", "2b", 0, 0, 0], ["Na", "2c", "1/3", "2/3", 0.25], ["Na", "2d", "2/3", "1/3", 0.25], ["Na", "12i", 0.0155, 0.3316, 0.0883], ["Lu", "2a", 0, 0, 0.25], ["Lu", "4f", "1/3", "2/3", 0.0188], ["Si", "12i", 0.0185, 0.3465, 0.6403], ["O", "6h", 0.421, 0.3203, 0.25], ["O", "12i", 0.0474, 0.8501, 0.1404], ["O", "12i", 0.1268, 0.6117, 0.1199], ["O", "12i", 0.1715, 0.4417, 0.5642]], "relaxed_in": "r²SCAN", "starting_structure": "a measured one from the Crystallography Open Database"}, "values": {"refractive_index_at_long_wavelengths": 1.59, "electronic_permittivity": 2.54, "refractive_index_at_589_nm": 1.61, "birefringence_at_long_wavelengths": 0.003, "birefringence_at_589_nm": 0.004, "abbe_number": 61, "onset_of_direct_absorption_at_1_per_μm_eV": 6.21, "onset_above_band_gap_eV": 0.53, "onset_of_direct_absorption_at_10_per_μm_eV": 7.44, "direct_absorption_at_589_nm_per_μm": 0, "efficiency_of_an_ideal_solar_cell_0.5_μm_thick_by_direct_absorption_percent": 0.0}, "ground_state": {"method": "r²SCAN", "program": "dft", "energy_above_hull_meV_per_atom": 9, "magnetic_order": "none"}, "notes_on_the_results": {"notes": ["Every transition is moved up by 1.18 eV, which makes the least direct gap 5.71 eV, as in HSE06. The band gap in HSE06 is 5.68 eV, and without phonons nothing is absorbed between the two.", "The transition across r²SCAN's least direct gap, at Γ, is forbidden or nearly so: its Kane energy 2|p|²/m is under 0.01 eV. The first transition at that point whose mean Kane energy is 1 eV or more lies 0.50 eV higher.", "Direct absorption that is under 1 per μm, but can still matter in a thick piece, begins at the least direct gap of 5.71 eV.", "The polarisations' onsets lie close together: their spread, from where one reaches 1 per μm to where all do, is 0.06 eV.", "Up to 13 eV, the mean ε₂, smoothed by 0.1 eV, has a peak of 3.0 at 9.5 eV.", "Spin–orbit coupling, which is left out, narrows the band gap by 0.14 eV, and may move the onsets by as much.", "The onsets share the error of HSE06's gap. In our tests on crystals other than halides to which it gave 4 to 6 eV, HSE06 missed 14 measured band gaps by 0.4 eV on average, nearly always too narrow, and 28 edges of absorption by as much, either way."]}, "run_times": {"this_property": ["HSE06 single point with band energies (78 atoms, 2×2×2 k-mesh, bands at 2 k-points): 81 s on 32 vCPUs (Intel Xeon).", "r²SCAN single point with independent-particle optics (78 atoms, 18 k-points, 560 bands, k·p interpolation between the k-points): 3.4 min on 16 vCPUs (Intel Xeon).", "r²SCAN single point with independent-particle optics (78 atoms, 18 k-points, 1 k-point for the optics, 172 empty bands): 68 s on 16 vCPUs (Intel Xeon).", "Together these used 1.9 vCPU-hours."]}}